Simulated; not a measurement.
{"formula": "Cu2(AsO4)Cl", "space_group": "P2_1/m", "property": "phonon spectrum", "method": {"name": "harmonic phonons by finite displacements in r²SCAN", "program": "The DFT code for the forces and phonopy 4.13 for the interpolation, with our own scripts for the force constants and sums", "known_error": "In our tests of r²SCAN on magnetic insulators, mostly with a U, the highest optical frequency at Γ, without any longitudinal shift, was typically 1% from the measured one and at worst 35% (17 crystals), and the entropy, which lacks the spins' part, up to 22% too low (4)."}, "notes": ["The force constants are from frozen waves at 8 distinct wavevectors, on a superlattice that is at least 10 Å across.", "The LO–TO splitting is from Born charges and ε∞ found by perturbation theory with PBEsol+U, on the crystal as relaxed in PBEsol+U, with a U of 7 eV on Cu, so the longitudinal modes and the highest frequency are less sure than the rest.", "The optical frequencies at Γ are without the shift of the longitudinal modes.", "The sums over the modes are given whether or not the crystal survives to each temperature, and leave out anharmonicity, thermal expansion and the spins' part.", "An instability between the calculated wavevectors could be missed, as could a weak one to a uniform strain.", "The Debye temperature is that of a Debye spectrum with the same mean frequency, and can lie far from the usual one, which rests on the sound waves.", "The dispersion's lines are in the reciprocal axes of the conventional cell, and run from Γ up to the wave that doubles the primitive cell. A point with * is interpolated, which is least sure for the lowest branches, and can make a real mode imaginary. At ζ = 0 the longitudinal modes have their shift for that direction.", "Wavevectors q are in the reciprocal axes of the conventional cell.", "The remaining notes are on the crystal's structure and ground state.", "r²SCAN can choose the wrong magnetic order, or give one to a crystal that really has none."], "caution": "The crystal's structure or ground state is in some doubt; see the notes after the results.", "values": {"has_imaginary_modes": false, "highest_frequency_cm-1": 970, "optical_frequencies_at_gamma_cm-1": [73, 76, 97, 110, 112, 129, 134, 135, 138, 142, 149, 159, 178, 195, 197, 205, 216, 216, 224, 228, 251, 251, 268, 274, 274, 328, 349, 360, 379, 403, 404, 439, 450, 453, 472, 473, 494, 739, 749, 761, 765, 791, 796, 924, 934], "highest_longitudinal_frequency_at_gamma_cm-1": 970, "frequencies_at_zone_boundary_cm-1": {"q = (1/2, 0, 1/2)": [48, 64, 84, 94, 95, 116, 118, 119, 140, 141, 142, 150, 157, 160, 167, 169, 202, 206, 208, 216, 225, 229, 230, 236, 261, 268, 276, 282, 305, 319, 328, 346, 384, 395, 441, 451, 473, 478, 497, 516, 745, 750, 765, 774, 802, 805, 929, 941], "q = (0, 0, 1/2)": [49, 54, 71, 76, 91, 91, 105, 112, 116, 118, 135, 139, 164, 178, 187, 190, 202, 211, 214, 219, 221, 228, 236, 249, 256, 266, 272, 277, 294, 327, 333, 360, 380, 388, 424, 470, 479, 482, 482, 511, 742, 751, 764, 782, 793, 808, 931, 965], "q = (0, 1/2, 0)": [51, 51, 74, 74, 102, 102, 115, 115, 121, 121, 148, 148, 160, 160, 169, 169, 187, 187, 209, 209, 224, 224, 235, 235, 256, 256, 261, 261, 341, 341, 380, 380, 404, 404, 451, 451, 456, 456, 497, 497, 747, 747, 782, 782, 802, 802, 928, 928], "q = (1/2, 0, 0)": [57, 70, 71, 76, 86, 90, 110, 111, 121, 125, 129, 146, 156, 170, 174, 178, 183, 189, 209, 213, 214, 220, 227, 234, 261, 262, 273, 286, 319, 337, 372, 383, 403, 407, 428, 428, 459, 482, 499, 511, 743, 751, 758, 764, 796, 809, 924, 937], "q = (1/2, 1/2, 0)": [64, 64, 83, 83, 91, 91, 101, 101, 134, 134, 146, 146, 155, 155, 175, 175, 193, 193, 199, 199, 219, 219, 233, 233, 251, 251, 266, 266, 324, 324, 385, 385, 405, 405, 426, 426, 474, 474, 505, 505, 738, 738, 781, 781, 791, 791, 930, 930], "q = (1/2, 1/2, 1/2)": [65, 65, 84, 84, 101, 101, 128, 128, 140, 140, 147, 147, 163, 163, 173, 173, 193, 193, 206, 206, 219, 219, 238, 238, 250, 250, 264, 264, 322, 322, 339, 339, 392, 392, 444, 444, 477, 477, 508, 508, 738, 738, 780, 780, 800, 800, 935, 935], "q = (0, 1/2, 1/2)": [68, 68, 80, 80, 107, 107, 116, 116, 121, 121, 145, 145, 172, 172, 200, 200, 205, 205, 208, 208, 220, 220, 231, 231, 246, 246, 257, 257, 326, 326, 340, 340, 387, 387, 445, 445, 479, 479, 508, 508, 745, 745, 773, 773, 809, 809, 942, 942]}, "dispersion_cm-1": {"(ζ, 0, 0)": {"ζ = 0": [0, 0, 0, 73, 76, 97, 111, 112, 129, 134, 135, 138, 149, 149, 164, 179, 195, 197, 215, 216, 216, 224, 228, 251, 268, 268, 274, 278, 328, 352, 360, 379, 403, 404, 439, 450, 456, 472, 473, 524, 739, 749, 762, 765, 791, 822, 924, 941], "ζ = 1/4*": [38, 39, 62, 64, 92, 102, 107, 107, 113, 124, 143, 147, 150, 153, 166, 187, 187, 203, 209, 215, 215, 220, 224, 245, 265, 267, 271, 281, 323, 342, 368, 381, 403, 405, 432, 439, 455, 479, 488, 519, 741, 750, 760, 765, 793, 817, 924, 939], "ζ = 1/2": [57, 70, 71, 76, 86, 90, 110, 111, 121, 125, 129, 146, 156, 170, 174, 178, 183, 189, 209, 213, 214, 220, 227, 234, 261, 262, 273, 286, 319, 337, 372, 383, 403, 407, 428, 428, 459, 482, 499, 511, 743, 751, 758, 764, 796, 809, 924, 937]}, "(0, ζ, 0)": {"ζ = 0": [0, 0, 0, 73, 80, 97, 110, 112, 129, 134, 135, 138, 142, 155, 159, 179, 197, 198, 205, 216, 224, 228, 228, 251, 256, 268, 274, 300, 339, 349, 360, 379, 403, 404, 439, 450, 453, 472, 487, 494, 739, 761, 765, 791, 796, 807, 924, 934], "ζ = 1/4*": [25, 38, 61, 73, 96, 99, 104, 109, 122, 137, 139, 145, 152, 158, 159, 173, 189, 196, 207, 215, 227, 228, 231, 245, 253, 256, 269, 284, 336, 347, 372, 381, 403, 404, 444, 450, 453, 467, 492, 496, 742, 754, 773, 788, 797, 807, 925, 932], "ζ = 1/2": [51, 51, 74, 74, 102, 102, 115, 115, 121, 121, 148, 148, 160, 160, 169, 169, 187, 187, 209, 209, 224, 224, 235, 235, 256, 256, 261, 261, 341, 341, 380, 380, 404, 404, 451, 451, 456, 456, 497, 497, 747, 747, 782, 782, 802, 802, 928, 928]}, "(0, 0, ζ)": {"ζ = 0": [0, 0, 0, 73, 76, 97, 111, 112, 129, 134, 135, 138, 143, 149, 160, 179, 195, 197, 206, 216, 216, 224, 229, 251, 252, 268, 274, 274, 328, 352, 360, 379, 403, 416, 439, 450, 454, 472, 473, 508, 739, 749, 765, 791, 791, 797, 924, 970], "ζ = 1/4*": [31, 34, 72, 72, 76, 104, 105, 119, 122, 127, 135, 136, 151, 161, 176, 177, 183, 209, 210, 215, 220, 227, 230, 250, 257, 266, 272, 276, 328, 332, 359, 369, 379, 394, 431, 468, 471, 474, 478, 509, 741, 750, 765, 785, 794, 802, 927, 968], "ζ = 1/2": [49, 54, 71, 76, 91, 91, 105, 112, 116, 118, 135, 139, 164, 178, 187, 190, 202, 211, 214, 219, 221, 228, 236, 249, 256, 266, 272, 277, 294, 327, 333, 360, 380, 388, 424, 470, 479, 482, 482, 511, 742, 751, 764, 782, 793, 808, 931, 965]}}, "density_of_states": {"bin_width_cm-1": 50, "percent_of_modes": [1, 9, 14, 11, 15, 7, 5, 7, 4, 7, 3, 0, 0, 0, 3, 7, 2, 0, 4, 0]}, "mean_frequency_cm-1": 337, "mean_frequency_by_element_cm-1": {"Cu": 180, "As": 323, "O": 457, "Cl": 185}, "debye_temperature_of_the_mean_frequency_K": 647, "widest_gap_cm-1": 207, "branch_groups": [{"branches": 34, "range_cm-1": [0, 416], "kinetic_energy_percent": {"O": 36, "Cu": 34, "Cl": 18, "As": 13}}, {"branches": 6, "range_cm-1": [424, 531], "kinetic_energy_percent": {"O": 80, "As": 11}}, {"branches": 6, "range_cm-1": [738, 831], "kinetic_energy_percent": {"O": 87, "As": 12}}, {"branches": 2, "range_cm-1": [924, 970], "kinetic_energy_percent": {"O": 88, "As": 11}}], "zero_point_energy_meV_per_atom": 62.7, "vibrational_free_energy_meV_per_atom": {"50 K": 62, "100 K": 60, "200 K": 49, "298 K": 29, "600 K": -68, "1000 K": -253}, "vibrational_entropy_J_per_K_mol_atoms": {"50 K": 1.9, "100 K": 6.6, "200 K": 15.7, "298 K": 22.9, "600 K": 37.9, "1000 K": 50.1}, "isochoric_heat_capacity_J_per_K_mol_atoms": {"50 K": 4.0, "100 K": 9.8, "200 K": 16.3, "298 K": 19.5, "600 K": 23.1, "1000 K": 24.2}, "isochoric_specific_heat_at_298_K_J_per_g_K": 0.518, "mean_on_site_force_constant_N_per_m": {"Cu": 167, "As": 721, "O": 260, "Cl": 80}, "rms_displacement_along_one_axis_at_298_K_Å": {"Cu": 0.1, "As": 0.078, "O": 0.107, "Cl": 0.107}, "rms_displacement_along_one_axis_at_0_K_Å": {"Cu": 0.045, "As": 0.036, "O": 0.061, "Cl": 0.055}, "rms_displacement_by_axis_at_298_K_Å": {"Cu": {"a": 0.106, "b": 0.099, "c": 0.095}, "As": {"a": 0.088, "b": 0.078, "c": 0.066}, "O": {"a": 0.112, "b": 0.116, "c": 0.095}, "Cl": {"a": 0.093, "b": 0.12, "c": 0.106}}}, "structure": {"cell": {"a": 5.259, "b": 6.696, "c": 6.388, "beta": 93.31}, "sites": [["Cu", "2a", 0, 0, 0], ["Cu", "2e", 0.3846, 0.25, 0.2427], ["As", "2e", 0.5369, 0.25, 0.7577], ["O", "2e", 0.3125, 0.25, 0.941], ["O", "2e", 0.3637, 0.25, 0.5335], ["O", "4f", 0.2695, 0.5453, 0.2139], ["Cl", "2e", 0.8484, 0.25, 0.2263]], "relaxed_in": "r²SCAN", "starting_structure": "a calculated one from the Materials Project"}, "ground_state": {"method": "r²SCAN", "program": "dft", "energy_above_hull_meV_per_atom": 34, "magnetic_order": "antiferromagnetic"}, "notes_on_the_results": {"notes": ["The zone's boundary is listed only where a wave doubles the cell. The softest mode there has 76% of its kinetic energy on Cu and 19% on O. Cu moves furthest.", "The forces are those of its calculated antiferromagnetic order at 0 K.", "The remaining notes are on the crystal's structure and ground state.", "Without a U, the gap in r²SCAN of a compound with moments on an open d shell can be several times too narrow."]}, "run_times": {"this_property": ["r²SCAN single point, 129 runs (spin-polarised): from 37 s (32 atoms, 128 k-points) to 2.5 min (64 atoms, 64 k-points) on 16 vCPUs (AMD EPYC), summing to 3.8 h.", "PBEsol+U single point, 2 runs (32 atoms, 24 k-points, spin-polarised): 25 s each on 4 vCPUs (AMD EPYC).", "PBEsol+U single point (32 atoms, 96 k-points, spin-polarised): 16 s on 16 vCPUs (AMD EPYC).", "PBEsol+U search for the lowest filling of the orbitals (32 atoms, 9 k-points, spin-polarised, light settings): 37 s on 4 vCPUs (AMD EPYC).", "PBEsol+U relaxation (32 atoms, 24 k-points, spin-polarised, 6 steps): 21 s on 16 vCPUs (AMD EPYC).", "PBEsol+U single point with band energies, 3 runs (32 atoms, 96 k-points, spin-polarised): from 28 s (bands at 11 k-points) to 47 s (bands at 62 k-points) on 16 vCPUs (AMD EPYC), summing to 1.7 min.", "PBEsol+U DFPT permittivity and Born charges with their ground state (32 atoms, 60 k-points, further k-points of its own for the field's response, spin-polarised): 3.0 min on 16 vCPUs (AMD EPYC).", "phonopy, phonon spectrum and thermal properties from given force constants (16 atoms): 10 s on 4 vCPUs (Intel Xeon).", "phonopy, phonon density of states from given force constants (16 atoms): 4 s on 4 vCPUs (Intel Xeon).", "phonopy, phonon dispersion from given force constants (16 atoms): 2 s on 4 vCPUs (Intel Xeon).", "Together these used 62 vCPU-hours."]}}